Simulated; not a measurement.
{"formula": "CaMoO3", "space_group": "C2/c", "property": "band gap and magnetic moments under pressure", "method": {"name": "r²SCAN+U (U = 2.7 eV on Mo), from cells of slightly less and more volume with the shape and atoms relaxed, at 0 K", "program": "dft", "known_error": "In our tests of r²SCAN on nine mostly stiff crystals without moments, the gap's dE/d ln V was on average 1.0 eV from the measured one and its dE/dP 7 meV per GPa, though a soft crystal's error per GPa can be many times that, and those tests say nothing of a magnet's slopes."}, "notes": ["The remaining notes are on the crystal's structure and ground state.", "The gap in r²SCAN+U may be too narrow, but a U on Mo or W can also open a gap in a crystal that is really a metal.", "r²SCAN+U can choose the wrong magnetic order, or give one to a crystal that really has none."], "caution": "The crystal's structure or ground state is in some doubt; see the notes after the results.", "structure": {"cell": {"a": 9.697, "b": 5.569, "c": 9.579, "beta": 109.68}, "sites": [["Ca", "8f", 0.1344, 0.2243, 0.6333], ["Mo", "4c", 0.25, 0.25, 0], ["Mo", "4e", 0, 0.2577, 0.25], ["O", "8f", 0.076, 0.2369, 0.0687], ["O", "8f", 0.1538, 0.4792, 0.8507], ["O", "8f", 0.1641, 0.0117, 0.3524]], "relaxed_in": "r²SCAN+U (U = 2.7 eV on Mo)", "starting_structure": "a calculated one from the Alexandria database"}, "values": {"gap_slope_with_pressure_meV_per_GPa": -10.7, "gap_slope_with_log_volume_eV": 1.85, "least_direct_gap_slope_with_log_volume_eV": 1.77, "log_moment_slope_with_log_volume": 0.37, "hydrostatic_bulk_modulus_GPa": 172}, "ground_state": {"method": "r²SCAN+U", "program": "dft", "energy_above_hull_meV_per_atom": 31, "band_gap_eV": 1.11, "magnetic_order": "antiferromagnetic"}, "notes_on_the_results": {"notes": ["With 2% less and more volume (steps of 0.02 in ln V), and the shape and atoms relaxed, in the same magnetic order, the pressure changes by +3.60 and −3.29 GPa, which is a bulk modulus of 172 GPa. Each 1% of volume changes a by 0.33%, b by 0.40% and c by 0.32%, and the angles too.", "The r²SCAN+U gap changes by −36 meV when squeezed and by +38 meV when stretched, so dE/d ln V is 1.85 eV and dE/dP is −10.7 meV per GPa.", "The least direct gap changes by −35 meV when squeezed and by +36 meV when stretched, so its dE/d ln V is 1.77 eV and its dE/dP is −10.3 meV per GPa.", "The integral of the spin density's size, which is 0.39 μB per atom, changes by −0.73% when squeezed and by +0.74% when stretched, so d ln m/d ln V is 0.37.", "The remaining notes are on the crystal's structure and ground state.", "Started from a learned potential's guess instead, DFT relaxes the crystal into another form, with space group C2/c and 12.14 Å³ per atom, which is 4 meV per atom lower.", "The crystal lies 31 meV per atom above another structure of this formula, one from the Materials Project in space group P2_1/c.", "In its magnetic order, a distortion shifts atoms by up to 0.02 Å, which is averaged out in the structure that is given."]}, "run_times": {"this_property": ["r²SCAN+U relaxation in a fixed cell, 9 runs (40 atoms, 84 k-points, spin-polarised): from 68 s (1 step) to 4.1 min (8 steps) on 16 vCPUs (AMD EPYC), summing to 26 min.", "r²SCAN+U single point with band energies, 3 runs (40 atoms, 84 k-points, spin-polarised): from 81 s (bands at 50 k-points) to 2.0 min (bands at 81 k-points) on 16 vCPUs (AMD EPYC), summing to 4.8 min.", "Together these used 8.3 vCPU-hours."]}}